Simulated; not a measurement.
{"formula": "Ag2In2GeS6", "space_group": "Cc", "property": "infrared spectrum", "method": {"name": "r²SCAN, from the harmonic vibrations at Γ and the Born charges", "program": "dft", "known_error": "In our tests of r²SCAN on 200 measured infrared and Raman lines of 41 crystals, half of the frequencies were within 1.6% and nine in ten within 7%, soft ones worst, but no intensity was compared with a measurement."}, "notes": ["By symmetry, the optical modes are 31A′ + 32A″, seen in both Raman and infrared spectra.", "Only a few kinds of bond are examined in naming a mode's motion, so it may also stretch others.", "The lines are at their harmonic, transverse frequencies. Stability away from Γ wasn't calculated. Intensities are areas, averaged over directions and for a mole of the formula as it's written. A relative one has the largest as 100. Brackets give the direction of the field that is absorbed. Only the main shares of the kinetic energy are given.", "The remaining notes are on the crystal's structure and ground state.", "r²SCAN puts Cu's and Ag's filled d levels too high, so such a compound's gap is typically 0.6 to 1.1 eV too narrow, and can close."], "caution": "The crystal's structure or ground state is in some doubt; see the notes after the results.", "structure": {"cell": {"a": 12.338, "b": 7.255, "c": 12.313, "beta": 109.51}, "sites": [["Ag", "4a", 0, 0.0888, 0], ["Ag", "4a", 0.1991, 0.2845, 0.6499], ["In", "4a", 0.0192, 0.4062, 0.3017], ["In", "4a", 0.3398, 0.0652, 0.9984], ["Ge", "4a", 0.2724, 0.235, 0.2431], ["S", "4a", 0.0085, 0.2613, 0.4812], ["S", "4a", 0.1985, 0.0065, 0.8007], ["S", "4a", 0.2005, 0.2579, 0.0542], ["S", "4a", 0.2207, 0.4841, 0.3175], ["S", "4a", 0.3929, 0.2243, 0.6142], ["S", "4a", 0.4608, 0.2405, 0.2961]], "relaxed_in": "r²SCAN", "starting_structure": "a calculated one from the Materials Project"}, "values": {"infrared_active_lines": 63, "strongest_line_cm-1": 400, "its_intensity_km_per_mol": 268, "total_intensity_km_per_mol": 2796, "highest_polar_longitudinal_frequency_cm-1": 429, "lines": [{"frequency_cm-1": 33, "symmetry": "A″ (∥ b)", "relative_intensity": 0, "raman_active": true, "kinetic_energy": "Ag 78%"}, {"frequency_cm-1": 34, "symmetry": "A′ (⊥ b)", "relative_intensity": 0, "raman_active": true, "kinetic_energy": "Ag 83%"}, {"frequency_cm-1": 36, "symmetry": "A″ (∥ b)", "relative_intensity": 0, "raman_active": true, "kinetic_energy": "Ag 79%"}, {"frequency_cm-1": 40, "symmetry": "A′ (⊥ b)", "relative_intensity": 0, "raman_active": true, "kinetic_energy": "Ag 79%"}, {"frequency_cm-1": 45, "symmetry": "A′ (⊥ b)", "relative_intensity": 0, "raman_active": true, "kinetic_energy": "Ag 56%, In 29%"}, {"frequency_cm-1": 48, "symmetry": "A″ (∥ b)", "relative_intensity": 0, "raman_active": true, "kinetic_energy": "Ag 77%"}, {"frequency_cm-1": 49, "symmetry": "A″ (∥ b)", "relative_intensity": 0, "raman_active": true, "kinetic_energy": "Ag 76%"}, {"frequency_cm-1": 51, "symmetry": "A′ (⊥ b)", "relative_intensity": 2, "raman_active": true, "kinetic_energy": "Ag 41%, In 40%, S 17%"}, {"frequency_cm-1": 53, "symmetry": "A″ (∥ b)", "relative_intensity": 0, "raman_active": true, "kinetic_energy": "Ag 70%, In 17%"}, {"frequency_cm-1": 54, "symmetry": "A′ (⊥ b)", "relative_intensity": 0, "raman_active": true, "kinetic_energy": "Ag 60%, In 21%"}, {"frequency_cm-1": 57, "symmetry": "A″ (∥ b)", "relative_intensity": 0, "raman_active": true, "kinetic_energy": "In 54%, Ag 26%, S 19%"}, {"frequency_cm-1": 59, "symmetry": "A′ (⊥ b)", "relative_intensity": 1, "raman_active": true, "kinetic_energy": "In 44%, Ag 40%"}, {"frequency_cm-1": 60, "symmetry": "A″ (∥ b)", "relative_intensity": 0, "raman_active": true, "kinetic_energy": "In 46%, S 23%, Ge 15%"}, {"frequency_cm-1": 67, "symmetry": "A′ (⊥ b)", "relative_intensity": 6, "raman_active": true, "kinetic_energy": "Ag 41%, In 33%, S 24%"}, {"frequency_cm-1": 71, "symmetry": "A″ (∥ b)", "relative_intensity": 3, "raman_active": true, "kinetic_energy": "In 59%, Ag 18%, S 18%"}, {"frequency_cm-1": 74, "symmetry": "A′ (⊥ b)", "relative_intensity": 0, "raman_active": true, "kinetic_energy": "In 41%, Ag 34%"}, {"frequency_cm-1": 76, "symmetry": "A″ (∥ b)", "relative_intensity": 1, "raman_active": true, "kinetic_energy": "In 43%, Ag 32%, S 18%"}, {"frequency_cm-1": 81, "symmetry": "A′ (⊥ b)", "relative_intensity": 0, "raman_active": true, "kinetic_energy": "In 49%, S 26%"}, {"frequency_cm-1": 90, "symmetry": "A″ (∥ b)", "relative_intensity": 0, "raman_active": true, "kinetic_energy": "S 36%, In 31%, Ge 25%"}, {"frequency_cm-1": 94, "symmetry": "A′ (⊥ b)", "relative_intensity": 12, "raman_active": true, "kinetic_energy": "S 35%, In 34%, Ge 23%"}, {"frequency_cm-1": 98, "symmetry": "A″ (∥ b)", "relative_intensity": 0, "raman_active": true, "kinetic_energy": "In 60%, S 23%"}, {"frequency_cm-1": 105, "symmetry": "A′ (⊥ b)", "relative_intensity": 24, "raman_active": true, "kinetic_energy": "S 45%, Ge 21%, In 20%"}, {"frequency_cm-1": 109, "symmetry": "A″ (∥ b)", "relative_intensity": 10, "raman_active": true, "kinetic_energy": "S 41%, In 33%, Ag 25%"}, {"frequency_cm-1": 114, "symmetry": "A′ (⊥ b)", "relative_intensity": 12, "raman_active": true, "kinetic_energy": "S 49%, In 25%, Ag 22%", "motion": "stretches Ag–S"}, {"frequency_cm-1": 114, "symmetry": "A″ (∥ b)", "relative_intensity": 6, "raman_active": true, "kinetic_energy": "S 41%, Ge 30%, In 18%"}, {"frequency_cm-1": 123, "symmetry": "A′ (⊥ b)", "relative_intensity": 5, "raman_active": true, "kinetic_energy": "In 32%, S 30%, Ge 20%"}, {"frequency_cm-1": 141, "symmetry": "A″ (∥ b)", "relative_intensity": 6, "raman_active": true, "kinetic_energy": "Ge 40%, S 36%, In 16%"}, {"frequency_cm-1": 146, "symmetry": "A′ (⊥ b)", "relative_intensity": 3, "raman_active": true, "kinetic_energy": "S 62%, In 28%"}, {"frequency_cm-1": 148, "symmetry": "A″ (∥ b)", "relative_intensity": 2, "raman_active": true, "kinetic_energy": "S 72%", "motion": "stretches Ag–S"}, {"frequency_cm-1": 160, "symmetry": "A′ (⊥ b)", "relative_intensity": 5, "raman_active": true, "kinetic_energy": "S 64%, Ge 25%"}, {"frequency_cm-1": 163, "symmetry": "A″ (∥ b)", "relative_intensity": 0, "raman_active": true, "kinetic_energy": "S 76%", "motion": "stretches Ag–S"}, {"frequency_cm-1": 175, "symmetry": "A″ (∥ b)", "relative_intensity": 7, "raman_active": true, "kinetic_energy": "S 66%, Ge 23%", "motion": "bends GeS₄ groups"}, {"frequency_cm-1": 182, "symmetry": "A′ (⊥ b)", "relative_intensity": 2, "raman_active": true, "kinetic_energy": "S 79%", "motion": "bends GeS₄ groups"}, {"frequency_cm-1": 190, "symmetry": "A′ (⊥ b)", "relative_intensity": 47, "raman_active": true, "kinetic_energy": "S 87%", "motion": "stretches Ag–S"}, {"frequency_cm-1": 196, "symmetry": "A″ (∥ b)", "relative_intensity": 13, "raman_active": true, "kinetic_energy": "S 87%", "motion": "stretches Ag–S"}, {"frequency_cm-1": 206, "symmetry": "A′ (⊥ b)", "relative_intensity": 33, "raman_active": true, "kinetic_energy": "S 80%", "motion": "stretches Ag–S"}, {"frequency_cm-1": 209, "symmetry": "A″ (∥ b)", "relative_intensity": 0, "raman_active": true, "kinetic_energy": "S 81%", "motion": "bends GeS₄ groups"}, {"frequency_cm-1": 215, "symmetry": "A″ (∥ b)", "relative_intensity": 3, "raman_active": true, "kinetic_energy": "S 87%", "motion": "stretches Ag–S"}, {"frequency_cm-1": 218, "symmetry": "A′ (⊥ b)", "relative_intensity": 44, "raman_active": true, "kinetic_energy": "S 82%", "motion": "stretches Ag–S"}, {"frequency_cm-1": 261, "symmetry": "A′ (⊥ b)", "relative_intensity": 53, "raman_active": true, "kinetic_energy": "S 87%", "motion": "stretches In–S"}, {"frequency_cm-1": 262, "symmetry": "A″ (∥ b)", "relative_intensity": 52, "raman_active": true, "kinetic_energy": "S 86%", "motion": "stretches In–S"}, {"frequency_cm-1": 273, "symmetry": "A′ (⊥ b)", "relative_intensity": 78, "raman_active": true, "kinetic_energy": "S 85%", "motion": "stretches In–S"}, {"frequency_cm-1": 275, "symmetry": "A″ (∥ b)", "relative_intensity": 14, "raman_active": true, "kinetic_energy": "S 92%", "motion": "stretches In–S"}, {"frequency_cm-1": 280, "symmetry": "A′ (⊥ b)", "relative_intensity": 64, "raman_active": true, "kinetic_energy": "S 86%", "motion": "stretches In–S"}, {"frequency_cm-1": 285, "symmetry": "A″ (∥ b)", "relative_intensity": 5, "raman_active": true, "kinetic_energy": "S 83%, In 16%", "motion": "stretches In–S"}, {"frequency_cm-1": 288, "symmetry": "A′ (⊥ b)", "relative_intensity": 21, "raman_active": true, "kinetic_energy": "S 95%", "motion": "stretches In–S"}, {"frequency_cm-1": 292, "symmetry": "A″ (∥ b)", "relative_intensity": 3, "raman_active": true, "kinetic_energy": "S 96%", "motion": "stretches In–S"}, {"frequency_cm-1": 296, "symmetry": "A′ (⊥ b)", "relative_intensity": 20, "raman_active": true, "kinetic_energy": "S 91%", "motion": "stretches In–S"}, {"frequency_cm-1": 298, "symmetry": "A″ (∥ b)", "relative_intensity": 35, "raman_active": true, "kinetic_energy": "S 88%", "motion": "stretches In–S"}, {"frequency_cm-1": 302, "symmetry": "A′ (⊥ b)", "relative_intensity": 17, "raman_active": true, "kinetic_energy": "S 86%", "motion": "stretches In–S"}, {"frequency_cm-1": 303, "symmetry": "A″ (∥ b)", "relative_intensity": 6, "raman_active": true, "kinetic_energy": "S 84%", "motion": "stretches In–S"}, {"frequency_cm-1": 310, "symmetry": "A′ (⊥ b)", "relative_intensity": 65, "raman_active": true, "kinetic_energy": "S 82%", "motion": "stretches In–S"}, {"frequency_cm-1": 311, "symmetry": "A″ (∥ b)", "relative_intensity": 5, "raman_active": true, "kinetic_energy": "S 82%, In 17%", "motion": "stretches In–S"}, {"frequency_cm-1": 313, "symmetry": "A′ (⊥ b)", "relative_intensity": 13, "raman_active": true, "kinetic_energy": "S 82%", "motion": "bends GeS₄ groups"}, {"frequency_cm-1": 314, "symmetry": "A″ (∥ b)", "relative_intensity": 13, "raman_active": true, "kinetic_energy": "S 81%, In 16%", "motion": "stretches In–S"}, {"frequency_cm-1": 379, "symmetry": "A″ (∥ b)", "relative_intensity": 21, "raman_active": true, "kinetic_energy": "S 96%", "motion": "stretches Ge–S"}, {"frequency_cm-1": 389, "symmetry": "A′ (⊥ b)", "relative_intensity": 54, "raman_active": true, "kinetic_energy": "S 71%, Ge 29%", "motion": "stretches Ge–S antisymmetrically"}, {"frequency_cm-1": 391, "symmetry": "A″ (∥ b)", "relative_intensity": 61, "raman_active": true, "kinetic_energy": "S 69%, Ge 31%", "motion": "stretches Ge–S antisymmetrically"}, {"frequency_cm-1": 393, "symmetry": "A′ (⊥ b)", "relative_intensity": 15, "raman_active": true, "kinetic_energy": "S 93%", "motion": "stretches Ge–S"}, {"frequency_cm-1": 400, "symmetry": "A′ (⊥ b)", "relative_intensity": 100, "raman_active": true, "kinetic_energy": "S 70%, Ge 30%", "motion": "stretches Ge–S antisymmetrically"}, {"frequency_cm-1": 417, "symmetry": "A″ (∥ b)", "relative_intensity": 25, "raman_active": true, "kinetic_energy": "S 66%, Ge 34%", "motion": "stretches Ge–S antisymmetrically"}, {"frequency_cm-1": 418, "symmetry": "A′ (⊥ b)", "relative_intensity": 50, "raman_active": true, "kinetic_energy": "S 65%, Ge 35%", "motion": "stretches Ge–S antisymmetrically"}, {"frequency_cm-1": 429, "symmetry": "A″ (∥ b)", "relative_intensity": 1, "raman_active": true, "kinetic_energy": "S 72%, Ge 28%", "motion": "stretches Ge–S antisymmetrically"}]}, "ground_state": {"method": "r²SCAN", "program": "dft", "energy_above_hull_meV_per_atom": 0, "magnetic_order": "none"}, "notes_on_the_results": {"notes": ["The Born charges, as means over directions and each element's atoms, are 1.17 for Ag, 2.85 for In, 2.80 for Ge and −1.81 for S. A line's dipole needn't follow from the mean Born charges, since their principal values run from 2.21 to 3.41 for In, from 2.17 to 3.27 for Ge and from −2.70 to −1.01 for S.", "The remaining notes are on the crystal's structure and ground state.", "Learned potentials relaxed some other structures of this formula and put them higher, and DFT didn't calculate them, so one may still be lower."]}, "run_times": {"this_property": ["r²SCAN DFPT Γ-point phonons, permittivity and Born charges with their ground state (22 atoms, 63 k-points, further k-points of its own for the field's response): 5.3 min on 16 vCPUs (AMD EPYC)."]}}